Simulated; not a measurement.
{"formula": "In3Sn3Se8", "space_group": "R-3m", "property": "plasma frequency and Fermi velocity", "method": {"name": "r²SCAN+rVV10", "program": "The DFT code and BoltzTraP2 26.3.1", "known_error": "In our tests on 28 metals, its plasma frequencies missed the measured ones by 13% in the median and were mostly too high, most of all in the magnets Fe and FeSn, at 1.7 and 2.6 times the measured."}, "notes": ["BoltzTraP2 interpolated the bands from 65 irreducible k-points. The sums over the Fermi surface are at 300 K, without spin–orbit coupling. The plasma frequency is Drude's, unscreened. All electrons are taken to have one mean free path λ, which isn't calculated. Correlations that make electrons heavier are left out."], "values": {"plasma_frequency_eV": 2.25, "rms_fermi_velocity_1e5_m_per_s": 3.3, "resistivity_times_mean_free_path_1e-16_ohm_m2": 35.8, "lowest_plasma_frequency_eV": 2.01, "highest_plasma_frequency_eV": 2.68, "resistivity_times_mean_free_path_along_best_axis_1e-16_ohm_m2": 26.8, "resistivity_times_mean_free_path_along_worst_axis_1e-16_ohm_m2": 43.0}, "structure": {"cell": {"a": 8.093, "c": 21.034}, "sites": [["In", "3a", 0, 0, 0], ["In", "6c", 0, 0, 0.369], ["Sn", "9d", 0.5, 0, 0.5], ["Se", "6c", 0, 0, 0.2465], ["Se", "18h", 0.1581, 0.8419, 0.0801]], "relaxed_in": "r²SCAN+rVV10", "starting_structure": "a calculated one from the Alexandria database"}, "ground_state": {"method": "r²SCAN+rVV10", "program": "dft", "energy_above_hull_meV_per_atom": 108, "magnetic_order": "none"}, "notes_on_the_results": {"notes": ["The plasma frequency is 2.01 eV in the ab plane and 2.68 along c, with a root mean square of 2.25. On their own k-mesh, these sums have 0.51 states per eV and atom at the Fermi level.", "The resistivity times λ is 43.0 × 10⁻¹⁶ Ω m² in the ab plane and 26.8 along c, with a harmonic mean of 35.8."]}, "run_times": {"this_property": ["r²SCAN+rVV10 single point with band energies, 3 runs (14 atoms, 5×5×5 k-mesh): from 13 s (bands at 32 k-points) to 57 s (bands at 320 k-points) on 16 vCPUs (Intel Xeon), summing to 88 s.", "BoltzTraP2, band interpolation and Boltzmann transport, 2 runs (14 atoms, 5 bands): 2 s (32 irreducible k-points) and 3 s (65 irreducible k-points) on 4 vCPUs (AMD EPYC).", "Together these used 24 vCPU-minutes."]}}